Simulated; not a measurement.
{"conductor": "TaC (rock salt)", "boundary": "Σ5 (210)[001] symmetric tilt boundary", "disorientation_deg": 36.9, "series": ["The resistance of grain boundaries in TaC (rock salt): symmetric tilt about [001]", "The resistance of grain boundaries in TaC (rock salt): symmetric tilt about [11-2]", "The resistance of grain boundaries in TaC (rock salt): the misorientation of the (310) twin, on other planes through [001]", "The resistance of the Σ5 (210)[001] symmetric tilt boundary in cubic conductors"], "method": "Landauer transmission at zero bias between two semi-infinite perfect crystals, from plane-wave PAW DFT in our DFT code, in r²SCAN, PBEsol, LAK (the meta-GGA of Lebeda, Aschebrock and Kümmel) and PBEsol+SOC (with spin–orbit coupling), all on one structure. The junction's potential comes from a slab of 96 atoms, with about 15 Å or more of each crystal, k-points that span 57 Å or more, Fermi–Dirac occupations at 300 K and no search for lower electronic states. Each crystal's potential comes from a bulk run of its own. The plane waves fade out smoothly around 390 eV in r²SCAN, 390 eV in PBEsol, 570 eV in LAK and 390 eV in PBEsol+SOC. The conductance per area, G, is averaged over the electrons' energies at 300 K, with the atoms at rest, and is summed over 702 inequivalent k-points in r²SCAN, which the program refined. With G₁ and G₂ the perfect crystals' ballistic conductances, the specific resistance is 1/G − (1/G₁ + 1/G₂)/2, a formula that takes the arriving electrons' directions to be randomised. 1 fΩ m² is 10⁻¹⁵ Ω m². In r²SCAN, PBEsol, LAK and PBEsol+SOC we left out the program's second self-consistent run, at 300 K and on refined k-points.", "structure_found_by": "The clean boundary is flat, ordered and at 0 K. 1,785 trials on interatomic potentials, ranked by the learned potential PET-MAD, proposed its forms, at the crystal's own composition. r²SCAN relaxed the best in a periodic bicrystal, whose boundaries are about 13 Å apart, and this is the lowest that ended soundly, or the simplest that ties with it. It was then set between two perfect crystals at r²SCAN's lattice, which were held at the offset of that bicrystal's grains, and r²SCAN relaxed the 19 Å between them again, in a slab with about 7 Å or more of each.", "tests": "On 15 ordered grain boundaries in 11 conductors, 25 Å of each crystal in the slab changed the resistance by at most 0.5%. Relaxing a region about 10 Å thicker around each of those boundaries changed its resistance by at most 2%. As a second code, SIESTA with TBtrans repeated 200 of our smaller ordered boundaries in PBEsol, on the same structures and by the same formula. Of those, 95 had a guest, and 183 were drawn at random. It gave no result on 2 more. Our DFT code's whole resistance differed from SIESTA's by a median 1.3%, and by at most 20%.", "lab_check": "We found no usable measurement of the resistance of a boundary or fault in such a compound. On elemental metals' clean boundaries this method missed its lab check, as in earlier studies, since real polycrystals resisted up to several times as much.", "doubts": ["Some of these results are doubtful; see the notes after them."], "results": {"r²SCAN": {"specific_resistance_fOhm_m2": 2.25, "conductance_per_fOhm_m2": 0.3116, "perfect_crystal's_ballistic_conductance_per_fOhm_m2": 1.05, "percent_of_channels_reflected": 70.2, "program's_estimate_of_the_k_sum's_error_in_the_conductance_percent": 0.8}, "PBEsol": {"specific_resistance_fOhm_m2": 2.2, "conductance_per_fOhm_m2": 0.317, "perfect_crystal's_ballistic_conductance_per_fOhm_m2": 1.04, "percent_of_channels_reflected": 69.6, "program's_estimate_of_the_k_sum's_error_in_the_conductance_percent": 0.8}, "LAK": {"specific_resistance_fOhm_m2": 2.32, "conductance_per_fOhm_m2": 0.306, "perfect_crystal's_ballistic_conductance_per_fOhm_m2": 1.05, "percent_of_channels_reflected": 70.9, "program's_estimate_of_the_k_sum's_error_in_the_conductance_percent": 0.8}, "PBEsol+SOC": {"specific_resistance_fOhm_m2": 2.29, "conductance_per_fOhm_m2": 0.3072, "perfect_crystal's_ballistic_conductance_per_fOhm_m2": 1.04, "percent_of_channels_reflected": 70.4, "program's_estimate_of_the_k_sum's_error_in_the_conductance_percent": 0.8}}, "range_across_methods_as_percent_of_their_mean": 5.3, "resistivity_that_one_such_boundary_across_a_line_every_10_nm_would_add_uOhm_cm": {"r²SCAN": 22.5, "PBEsol": 22.0, "LAK": 23.2, "PBEsol+SOC": 22.9}, "copper_calculated_likewise": {"boundary": "Σ5 (210)[001] symmetric tilt boundary", "specific_resistance_fOhm_m2": {"r²SCAN": 0.142, "PBEsol": 0.14, "LAK": 0.146}, "this_boundary's_over_that": {"r²SCAN": 16, "PBEsol": 16, "LAK": 16}}, "the_boundary": {"about": "In r²SCAN, for the clean boundary in the periodic bicrystal. A bond joins unlike atoms within 2.79 Å. An atom is disturbed if its neighbours lie, as a root mean square, over a tenth of the shortest bond from their places in either grain.", "lattice_constants_A": [4.462, 4.462, 4.462], "energy_J_m2": 1.807, "excess_volume_A3_per_A2": 1.01, "repeat's_area_A2": 22.3, "the_boundary's_plane_is": "a glide plane", "disturbed_atoms_per_nm2": 53.9, "net_bonds_missing_per_nm2": 18.0, "shortest_distances_A": {"bicrystal": {"C–C": 3.05, "C–Ta": 2.06, "Ta–Ta": 3.06}, "bulk": {"C–C": 3.16, "C–Ta": 2.23, "Ta–Ta": 3.16}}}, "its_electrons": {"method": "r²SCAN", "percent_reflected_at_0.15_eV_below_the_Fermi_level_at_it_and_0.15_eV_above": [72, 70, 69], "least_and_most_Bader_charge_e": {"between_the_crystals": {"C": [-2.04, -1.85], "Ta": [1.85, 2.03]}, "in_the_lower_crystal": {"C": -2.01, "Ta": 2.01}}}, "structure": {"repeat_in_the_plane_A": [[4.4619, 0.0, 0.0], [-2.2309, 4.9885, 0.0]], "lower_crystal": {"fills_the_heights_below_A": 3.5, "vectors_A": [[-4.4619, 0.0, 0.0], [-2.2309, -4.9885, 0.0], [-2.2309, -1.9954, 0.9977]], "atoms_A": [["Ta", -3.346, 4.49, 3.001], ["C", -1.115, 3.492, 5.994]]}, "atoms_between_A": [["C", 1.115, 2.489, 3.988], ["Ta", -1.115, 2.492, 4.016], ["C", 3.346, 0.505, 5.008], ["Ta", 1.115, 0.497, 4.985], ["C", -1.115, 3.494, 6.002], ["Ta", 1.115, 3.484, 5.97], ["C", 1.115, 1.494, 6.97], ["Ta", 3.346, 1.49, 7.021], ["C", 1.115, 4.48, 7.996], ["Ta", -1.115, 4.52, 7.972], ["Ta", 1.115, 2.474, 8.941], ["C", -1.115, 2.488, 9.006], ["C", 1.115, 0.492, 9.999], ["Ta", 3.346, 0.395, 10.079], ["Ta", -1.115, 3.43, 10.842], ["C", 1.115, 3.477, 11.03], ["Ta", 1.115, 1.619, 11.91], ["C", 3.346, 1.528, 11.944], ["C", 1.115, 1.528, 14.029], ["Ta", 3.346, 1.619, 14.064], ["C", -1.115, 3.477, 14.943], ["Ta", 1.115, 3.43, 15.131], ["Ta", 1.115, 0.395, 15.894], ["C", 3.346, 0.492, 15.975], ["C", 1.115, 2.488, 16.967], ["Ta", 3.346, 2.474, 17.032], ["Ta", 1.115, 4.52, 18.001], ["C", -1.115, 4.48, 17.977], ["Ta", 1.115, 1.49, 18.952], ["C", 3.346, 1.494, 19.003], ["C", 1.115, 3.494, 19.971], ["Ta", -1.115, 3.484, 20.003], ["C", 1.115, 0.505, 20.965], ["Ta", 3.346, 0.497, 20.989], ["C", -1.115, 2.489, 21.986], ["Ta", 1.115, 2.492, 21.958]], "upper_crystal": {"fills_the_heights_above_A": 22.473, "vectors_A": [[4.4619, 0.0, 0.0], [2.2309, 4.9885, 0.0], [2.2309, 1.9954, 0.9977]], "atoms_A": [["Ta", 5.577, 0.499, 15.988], ["C", 3.346, 1.497, 18.981]]}}, "notes_on_the_results": {"doubts": ["In the transmission's longer slab r²SCAN leaves a force of 0.32 eV/Å on a relaxed atom."]}, "run_times": ["r²SCAN relaxation between two leads, in our DFT code (64 atoms): 112 s on 32 vCPUs (AMD EPYC 9755).", "r²SCAN transmission in our DFT code (96 atoms): 930 s on 32 vCPUs (AMD EPYC 9755).", "PBEsol transmission in our DFT code (96 atoms): 829 s on 32 vCPUs (AMD EPYC 9755).", "LAK transmission in our DFT code (96 atoms): 1,033 s on 32 vCPUs (AMD EPYC 9755).", "PBEsol+SOC transmission in our DFT code (96 atoms): 167 s on one H100."]}